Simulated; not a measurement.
{"subject": "A step of wet etching: the Si–H bond of Si(OSiH₃)(SiH₃)₂–H, attacked in water by H₂O₂ with HCl, as an oxidant, with 3 further water molecules", "context": "The cluster is a free molecule that stands for one site of silicon's native oxide, with no lattice to hold it. The etchant is met in the SC-2 clean. Clusters and etchants are crossed systematically, so this needn't be a workable etch, and one step's rate isn't a film's etch rate.", "cluster_smiles": "[SiH3]O[Si:1]([SiH3])([SiH3])[H:2]", "etchant_smiles": "[OH:3][OH:4].Cl", "numbered_atoms": "1 is the centre, 2 leaves it, and 3 or an atom like it attacks, and parts from 4. Protons on N, O, S and halogens are free to move, so the names are of the starting forms.", "total_charge": 0, "method": {"search": "A learned potential (OrbMol-v2), with a correction for the solvent that we fitted to DFT, searched at random for the complexes, intermediates and saddles, with protons passing directly or by way of the other molecules. It kept only paths on which the named etchant breaks the named bond, though a water may bind the centre too, and which leave the cluster's other bonds whole. So an attack by another of the molecules, on another bond or on a capping group may be faster. Most of that search ran on a quicker network that we taught to copy the potential, which then refined the lowest. A further search sought only a 1,2-shift, in which the oxidant's O binds one end of the bond, and the other end moves on to it as the oxidant splits. All structures are closed shells, so no path by way of radicals, or of the solid's own electrons and holes, was searched.", "structures_and_vibrations": "B3LYP-D4 in PySCF, in a C-PCM continuum of water with SMD's radii (but at least 2 Å for metals), then converged the lowest candidates, followed each saddle downhill to both its ends by relaxations in short steps, and gave the vibrations, by differences of its forces. Its basis is def2-SVP on H to F, and def2-TZVP on heavier atoms without the main groups' f functions, with diffuse functions on N, chalcogens and halogens. Every structure, vibration and energy here is from DFT or beyond. ", "energies": "Final energies are single points by PySCF, in the def2-TZVPD basis with density fitting, in SMD's continuum of water at 25 °C, with SMD18's radii for Br and I and at least 2 Å for each metal. Elements past Kr have def2's scalar-relativistic core potentials, and there is no other relativity, no spin–orbit coupling and no counterpoise correction. The second continuum is C-PCM, with 1.2 times the van der Waals radii (1.32 Å for H, and at least 2.4 Å for metals) and no surface tensions. The values in a vacuum are on the same structures. There most ions with two or more negative charges don't bind their last electrons, which only the basis holds in. CCSD(T) is a composite estimate of its basis limit in a vacuum, with ωB97M-V's solvation energy added: Hartree–Fock in quadruple zeta, MP2's correlation extrapolated from triple and quadruple zeta (both by PySCF), and Psi4's DLPNO-CCSD(T) less its local MP2 in triple zeta, with its normal cut-offs, but for a tight one on pairs and looser ones on triples. The bases are jun-cc-pV(n+d)Z for H, B to F and Al to Cl, cc-pwCVnZ for the d block, and aug-cc-pwCVnZ less its highest diffuse shell for the heavier p block, with core potentials from Cu on. The d block's outer cores and the heavier p block's d shells are correlated, and other cores are frozen. On 14 small reactions of ours, the local approximation was 0.014 eV (0.6% of their mean size) from canonical CCSD(T) on average, and at most 0.04 eV (3%), and bound every complex a little too weakly.", "charges_and_bond_orders": "Charges, Wiberg's bond orders (both in intrinsic atomic orbitals) and frontier levels are ωB97M-V's in SMD. Atoms are numbered by their lines in that point's own structure, and angles are in degrees.", "free_energies": "A free energy adds to each method's energy the zero-point and thermal terms of a rigid rotor and harmonic oscillator, with Grimme's free-rotor entropy for soft modes, at 1 mol/L. Each state is the lowest arrangement that was found for it, with no symmetry number or entropy of conformers, so values are for one bond. Changes of conformer and of hydrogen bonds, the moves of protons away from an intermediate's centre or within the reactants' and products' complexes, and a metal's uptake of water are all taken to be fast.", "barriers_and_rates": "The barrier is the largest rise in free energy along the path, from the separate reactants, their complex, or any intermediate that is reached before that rise's top. B3LYP-D4, with estimated thermal terms, judges which minima off the path are so reached. But where such a minimum seemed deep enough to raise the barrier, and its way in lay within about 30 kJ/mol of that top, ωB97M-V at 25 °C settles it for all methods. Every method's barrier is along the path that is lowest by ωB97M-V, which needn't be its own lowest. Rates are Eyring's, with no tunnelling or recrossing. The continuum is that of pure water at 25 °C at every temperature, which is a rough stand-in for a hot or concentrated bath, and its own entropy is counted in the energy. Bringing molecules together costs a gas's entropy here, so a barrier from the separate reactants probably grows too fast with temperature, by roughly 15 kJ/mol in 100 K, and these rates give no reliable activation energy."}, "known_errors": "These calculations missed their check against measurements, in every method. On 31 measured rates of molecules in water, ωB97M-V's barriers are 13 kJ/mol (17%) off on average, which is over a hundredfold in rate. It orders 49 of 53 clearly different pairs of molecules' rates rightly, but its differences are about as far off as the measured ones are large. Against 19 etch rates of Si, Ge and their compounds, each taken as one site's barrier, it's 27 kJ/mol (30%) off, and orders only 16 of 21 clear pairs rightly, so it doesn't predict selectivities. Its 22 activation energies are 30 kJ/mol (51%) too low on average. No molecule tested an oxidation, fluoride's attack on Si, or any bond of Si or Ge but Si–O, and nothing tested HfO₂, ZrO₂, a low-k film or any III–V compound but AlN. For Si–Si and Si–H bonds, ωB97M-V's barriers are 4 kJ/mol (5%) off on average against five etch rates of silicon, in baths with no oxidant. In our oxidations by peroxides, ωB97M-V is on average 14 kJ/mol (about 12% of the barrier) above CCSD(T) at 100 highest saddles whose O–O is over 1.7 Å, by up to 49, but on average level with it at 292 shorter ones. So a barrier with a long O–O is probably too high, and its choice between two mechanisms with unlike O–O lengths is unreliable. The products' complex is the lowest oxidised form that was found, which may lie further steps beyond the last saddle. In our own tests, three new searches in place of the one, with an earlier and less thorough way of following them up, moved 102 barriers by 4 kJ/mol (6%) on average, 13 of them by over 10, and by at most 26. Converging and vibrating the structures again in a triple-zeta basis on every atom moved 21 smaller cases' barriers by 1.2 kJ/mol (1.4%) on average, and by at most 4. The forces leave out the grid's response. Adding it, on a finer grid, moved 34 structures' free energies by 0.3 kJ/mol on average (0.4% of a typical barrier), and by at most 3.", "separate_reactants": {"about": "The zero of every level is the cluster alone at 1 mol/L, and the etchant together with its waters at 1 mol/L, each in the continuum. That leaves out the coming together of Cl⁻, H₃O⁺ and H₂O₂ from a dilute bath, whose free energy is +42 kJ/mol by ωB97M-V at 1 mol/L, from three waters round each.", "cluster": {"centre": "Si3", "centre's_charge": 0.69, "centre's_neighbours": [{"atoms": "Si3–H9", "group": "H, which leaves", "length_ang": 1.487, "bond_order": 0.92, "charge": -0.14}, {"atoms": "Si3–O2", "group": "O(Si)", "length_ang": 1.66, "bond_order": 0.72, "charge": -1.01, "hydrogen_bonds_accepted": 0, "angle_from_the_leaving_atom": 107}, {"atoms": "Si3–Si4", "group": "SiH₃", "length_ang": 2.354, "bond_order": 0.96, "charge": 0.35, "angle_from_the_leaving_atom": 109}, {"atoms": "Si3–Si5", "group": "SiH₃", "length_ang": 2.353, "bond_order": 0.96, "charge": 0.36, "angle_from_the_leaving_atom": 110}], "highest_filled_eV": -9.36, "lowest_empty_eV": 0.817}, "etchant_with_its_waters": {"molecules": "H₂O₂ + Cl⁻ + H₃O⁺ + 2 H₂O", "highest_filled_eV": -9.955}}, "mechanism": "oxidation in several steps", "lowest_path_found": [{"point": "the reactants' complex", "molecules": "Si₄H₁₀O + H₂O₂ + Cl⁻ + H₃O⁺ + 2 H₂O", "free_energy_at_25_C_kJ_per_mol": {"ωB97M-V": 31.0, "PBE0-D3(BJ)": 31.4, "r²SCAN-D4": 32.5, "LC-ωPBE-D3(BJ)": 29.5, "ωB97M-V in C-PCM": 34.2}, "energy_without_thermal_terms_by_ωB97M-V_kJ_per_mol": -24.6, "centre": "Si3", "centre's_charge": 0.64, "centre's_neighbours": [{"atoms": "Si3–H6", "group": "H, which leaves", "length_ang": 1.49, "bond_order": 0.91, "charge": -0.14}, {"atoms": "Si3–O2", "group": "O(Si)", "length_ang": 1.682, "bond_order": 0.69, "charge": -0.99, "hydrogen_bonds_accepted": 1, "angle_from_the_leaving_atom": 107}, {"atoms": "Si3–Si4", "group": "SiH₃", "length_ang": 2.349, "bond_order": 0.98, "charge": 0.38, "angle_from_the_leaving_atom": 109}, {"atoms": "Si3–Si5", "group": "SiH₃", "length_ang": 2.36, "bond_order": 0.96, "charge": 0.36, "angle_from_the_leaving_atom": 109}]}, {"point": "saddle 1", "what": "Between the two ends of its descents, Si3–O7 forms, H23 moves from O12 to O11 and H30 moves from O7 to O12.", "unstable_mode_per_cm": "181i", "that_mode_mostly_changes": ["O12–H23", "O11–H23"], "free_energy_at_25_C_kJ_per_mol": {"ωB97M-V": 101.1, "PBE0-D3(BJ)": 101.0, "r²SCAN-D4": 90.9}, "energy_without_thermal_terms_by_ωB97M-V_kJ_per_mol": 46.9, "note": "By ωB97M-V, with the thermal terms, it lies under a neighbouring minimum, and so is no barrier from that side.", "centre": "Si3", "centre's_charge": 0.71, "centre's_neighbours": [{"atoms": "Si3–H6", "group": "H, which leaves", "length_ang": 1.498, "bond_order": 0.87, "charge": -0.18}, {"atoms": "Si3–O2", "group": "O(Si)", "length_ang": 1.786, "bond_order": 0.51, "charge": -1.05, "hydrogen_bonds_accepted": 0, "angle_from_the_leaving_atom": 95}, {"atoms": "Si3–Si4", "group": "SiH₃", "length_ang": 2.35, "bond_order": 0.95, "charge": 0.35, "angle_from_the_leaving_atom": 120}, {"atoms": "Si3–Si5", "group": "SiH₃", "length_ang": 2.352, "bond_order": 0.95, "charge": 0.34, "angle_from_the_leaving_atom": 119}, {"atoms": "Si3–O7", "group": "O(O)", "length_ang": 1.969, "bond_order": 0.37, "charge": -0.51, "hydrogen_bonds_accepted": 1, "angle_from_the_leaving_atom": 79}], "other_changing_bonds": [{"atoms": "O7–H30", "length_ang": 1.552, "bond_order": 0.18}, {"atoms": "O11–H23", "length_ang": 1.134, "bond_order": 0.49}, {"atoms": "O12–H23", "length_ang": 1.296, "bond_order": 0.34}, {"atoms": "O12–H30", "length_ang": 1.026, "bond_order": 0.66}]}, {"point": "intermediate 1", "what": "an adduct", "molecules": "Si₄H₁₁O₃⁻ + Cl⁻ + 2 H₃O⁺ + H₂O", "energy_without_thermal_terms_by_ωB97M-V_kJ_per_mol": 46.7, "centre": "Si3", "centre's_charge": 0.71, "centre's_neighbours": [{"atoms": "Si3–H6", "group": "H, which leaves", "length_ang": 1.499, "bond_order": 0.87, "charge": -0.18}, {"atoms": "Si3–O2", "group": "O(Si)", "length_ang": 1.79, "bond_order": 0.5, "charge": -1.05, "hydrogen_bonds_accepted": 0, "angle_from_the_leaving_atom": 95}, {"atoms": "Si3–Si4", "group": "SiH₃", "length_ang": 2.35, "bond_order": 0.95, "charge": 0.34, "angle_from_the_leaving_atom": 120}, {"atoms": "Si3–Si5", "group": "SiH₃", "length_ang": 2.352, "bond_order": 0.95, "charge": 0.33, "angle_from_the_leaving_atom": 119}, {"atoms": "Si3–O7", "group": "O(O)", "length_ang": 1.956, "bond_order": 0.38, "charge": -0.52, "hydrogen_bonds_accepted": 1, "angle_from_the_leaving_atom": 79}], "imaginary_modes_counted_as_real_per_cm": ["34i"]}, {"point": "saddle 2", "what": "Between the two ends of its descents, H6–O7 forms, Si3–H6 breaks, O7–O8 breaks and H28 moves from O10 to O8.", "unstable_mode_per_cm": "523i", "that_mode_mostly_changes": ["H6–O7", "O7–O8", "O10–H28"], "free_energy_at_25_C_kJ_per_mol": {"ωB97M-V": 118.5, "PBE0-D3(BJ)": 102.6, "r²SCAN-D4": 78.0, "LC-ωPBE-D3(BJ)": 128.0, "ωB97M-V in C-PCM": 121.4}, "energy_without_thermal_terms_by_ωB97M-V_kJ_per_mol": 71.3, "centre": "Si3", "centre's_charge": 0.79, "centre's_neighbours": [{"atoms": "Si3–H6", "group": "H, which leaves", "length_ang": 1.579, "bond_order": 0.65, "charge": -0.19}, {"atoms": "Si3–O2", "group": "O(Si)", "length_ang": 1.764, "bond_order": 0.51, "charge": -1.01, "hydrogen_bonds_accepted": 1, "angle_from_the_leaving_atom": 156}, {"atoms": "Si3–Si4", "group": "SiH₃", "length_ang": 2.356, "bond_order": 0.93, "charge": 0.33, "angle_from_the_leaving_atom": 90}, {"atoms": "Si3–Si5", "group": "SiH₃", "length_ang": 2.348, "bond_order": 0.94, "charge": 0.32, "angle_from_the_leaving_atom": 94}, {"atoms": "Si3–O7", "group": "O(O)", "length_ang": 1.775, "bond_order": 0.55, "charge": -0.48, "hydrogen_bonds_accepted": 1, "angle_from_the_leaving_atom": 68}], "other_changing_bonds": [{"atoms": "H6–O7", "length_ang": 1.883, "bond_order": 0.13}, {"atoms": "O7–O8", "length_ang": 1.588, "bond_order": 0.82}, {"atoms": "O8–H28", "length_ang": 1.102, "bond_order": 0.53}, {"atoms": "O10–H28", "length_ang": 1.353, "bond_order": 0.3}]}, {"point": "the products' complex", "molecules": "Si₄H₁₀O₂ + H₃O⁺ + Cl⁻ + 3 H₂O", "free_energy_at_25_C_kJ_per_mol": {"ωB97M-V": -424.7, "PBE0-D3(BJ)": -422.3, "r²SCAN-D4": -423.7, "LC-ωPBE-D3(BJ)": -427.2, "ωB97M-V in C-PCM": -424.0}, "energy_without_thermal_terms_by_ωB97M-V_kJ_per_mol": -491.9, "centre": "Si3", "centre's_charge": 1.02, "centre's_neighbours": [{"atoms": "Si3–H6", "group": "H(O), which leaves", "length_ang": 3.858, "bond_order": 0, "charge": 0.42}, {"atoms": "Si3–O2", "group": "O(Si)", "length_ang": 1.668, "bond_order": 0.7, "charge": -1.0, "hydrogen_bonds_accepted": 1}, {"atoms": "Si3–Si4", "group": "SiH₃", "length_ang": 2.354, "bond_order": 0.94, "charge": 0.35}, {"atoms": "Si3–Si5", "group": "SiH₃", "length_ang": 2.354, "bond_order": 0.94, "charge": 0.34}, {"atoms": "Si3–O8", "group": "OH", "length_ang": 1.662, "bond_order": 0.76, "charge": -0.88, "hydrogen_bonds_accepted": 1}]}], "barrier": {"at_25_C_kJ_per_mol": {"ωB97M-V": 118.5, "LC-ωPBE-D3(BJ)": 128.0, "ωB97M-V in C-PCM": 121.4}, "range_over_the_methods_kJ_per_mol": 32.0, "that_range_as_percent_of_ωB97M-V's_barrier": 27, "by_ωB97M-V_it_runs": "from the separate reactants to saddle 2", "its_parts_by_ωB97M-V_kJ_per_mol": {"energy_in_a_vacuum": 81.9, "the_continuum": -10.6, "zero_point_energy": -6.9, "thermal_enthalpy": 0.1, "minus_T_times_entropy": 53.9}, "the_same_rise_by_the_structures'_B3LYP-D4_kJ_per_mol": 110.4}, "rates": [{"celsius": 25, "barrier_by_ωB97M-V_kJ_per_mol": 118.5, "log10_of_the_rate_per_second_with_1_mol_per_L_of_etchant_with_its_parts_together": {"ωB97M-V": -8.0, "PBE0-D3(BJ)": -5.7, "r²SCAN-D4": -4.0, "LC-ωPBE-D3(BJ)": -9.6, "ωB97M-V in C-PCM": -8.5}}, {"celsius": 80, "barrier_by_ωB97M-V_kJ_per_mol": 129.0, "log10_of_the_rate_per_second_with_1_mol_per_L_of_etchant_with_its_parts_together": {"ωB97M-V": -6.2, "PBE0-D3(BJ)": -4.3, "r²SCAN-D4": -2.9, "LC-ωPBE-D3(BJ)": -7.6, "ωB97M-V in C-PCM": -6.6}}], "another_path": {"mechanism": "oxidation in one step", "points": ["the reactants' complex", {"point": "saddle 3", "what": "Between the two ends of its descents, Si3–O8 forms, H6–O7 forms, Si3–H6 breaks, O7–O8 breaks and H22 moves from O12 to O7.", "unstable_mode_per_cm": "769i", "that_mode_mostly_changes": ["Si3–H6", "O7–O8", "Si3–O8"], "free_energy_at_25_C_kJ_per_mol": {"ωB97M-V": 130.2, "PBE0-D3(BJ)": 109.3, "r²SCAN-D4": 75.9, "LC-ωPBE-D3(BJ)": 150.5, "ωB97M-V in C-PCM": 129.9}, "energy_without_thermal_terms_by_ωB97M-V_kJ_per_mol": 83.2, "centre": "Si3", "centre's_charge": 0.73, "centre's_neighbours": [{"atoms": "Si3–H6", "group": "H, which leaves", "length_ang": 1.566, "bond_order": 0.66, "charge": -0.07}, {"atoms": "Si3–O2", "group": "O(Si)", "length_ang": 1.636, "bond_order": 0.76, "charge": -0.99, "hydrogen_bonds_accepted": 0, "angle_from_the_leaving_atom": 108}, {"atoms": "Si3–Si4", "group": "SiH₃", "length_ang": 2.354, "bond_order": 0.95, "charge": 0.39, "angle_from_the_leaving_atom": 102}, {"atoms": "Si3–Si5", "group": "SiH₃", "length_ang": 2.359, "bond_order": 0.95, "charge": 0.38, "angle_from_the_leaving_atom": 108}, {"atoms": "Si3–O8", "group": "OH(O)", "length_ang": 2.979, "bond_order": 0.09, "charge": -0.38, "hydrogen_bonds_accepted": 0, "angle_from_the_leaving_atom": 11}], "other_changing_bonds": [{"atoms": "O7–O8", "length_ang": 1.708, "bond_order": 0.69}, {"atoms": "O7–H22", "length_ang": 1.046, "bond_order": 0.62}, {"atoms": "O12–H22", "length_ang": 1.482, "bond_order": 0.22}]}, "the products' complex"], "barrier_at_25_C_kJ_per_mol": {"ωB97M-V": 130.2, "PBE0-D3(BJ)": 109.3, "r²SCAN-D4": 75.9, "LC-ωPBE-D3(BJ)": 150.5, "ωB97M-V in C-PCM": 129.9}}, "net_reaction": {"about": "That bond's reaction with the neutral reagent, between separate molecules in the continuum with no explicit water, each at 1 mol/L but for water, which is pure. The path's own products may differ from these, as by taking up water. Against eight measured equilibria, ωB97M-V's net reactions are 28 kJ/mol (109%) too favourable for the four in which HF replaces a borate's OH, and 6 (47%) off on average for the rest.", "smiles": "OO + [SiH3]O[SiH]([SiH3])[SiH3] >> O + O[Si]([SiH3])([SiH3])O[SiH3]", "free_energy_at_25_C_kJ_per_mol": {"ωB97M-V": -431.1, "PBE0-D3(BJ)": -423.4, "r²SCAN-D4": -426.7, "LC-ωPBE-D3(BJ)": -431.0, "CCSD(T)": -441.8, "ωB97M-V in C-PCM": -428.7}, "energy_without_thermal_terms_by_ωB97M-V_kJ_per_mol": -448.7}, "other_saddles_or_held_points": {"about": "These are the structures' own B3LYP-D4 energies, with no thermal terms, above the reactants' complex. None is on the paths above.", "list": [{"between": ["the reactants' complex", "an adduct"], "is_a_saddle": true, "energy_kJ_per_mol": 43.2, "changing_bonds_ang": ["O–Si 1.88", "O–H 1.12", "Si–O 2.16", "O–H 1.32"]}, {"between": ["an adduct", "a side reaction's product"], "is_a_saddle": true, "energy_kJ_per_mol": 44.1, "changing_bonds_ang": ["O–Si 2.19", "Si–O 1.87", "O–H 1.16", "O–H 1.26"]}]}, "starts_in_the_search": 11166, "series": ["Si–H, with SiH₃ or OSiH₃ on the centre, in which what changes is the number of OSiH₃ groups on the centre", "Si(OSiH₃)(SiH₃)₂–H with each etchant"], "structures_ang": {"the separate cluster": ["Si -1.988 0.115 1.607", "O -0.361 0.259 1.408", "Si 0.910 0.146 0.347", "Si 0.977 -1.999 -0.621", "Si 0.717 1.803 -1.314", "H -2.421 -1.257 1.243", "H -2.692 1.095 0.742", "H -2.300 0.384 3.029", "H 2.152 0.371 1.133", "H 2.162 -2.101 -1.514", "H 1.068 -3.056 0.421", "H -0.248 -2.240 -1.430", "H 0.690 3.165 -0.717", "H -0.537 1.604 -2.089", "H 1.871 1.711 -2.247"], "the reactants' complex": ["Si 1.533 -1.670 -2.014", "O 0.232 -0.687 -1.673", "Si -1.393 -0.950 -1.327", "Si -2.550 1.093 -1.336", "Si -1.641 -2.089 0.725", "H -1.931 -1.807 -2.422", "O 0.889 1.988 -1.813", "O 1.240 2.265 -0.448", "Cl 4.006 1.174 -0.050", "O -1.107 1.551 3.206", "O 2.304 -0.614 1.813", "O 0.148 0.558 1.194", "H 2.525 -0.852 -2.740", "H 1.068 -2.799 -2.856", "H 2.107 -2.198 -0.756", "H -2.088 1.989 -0.247", "H -2.413 1.796 -2.639", "H -3.987 0.777 -1.113", "H -2.527 -3.272 0.549", "H -2.246 -1.212 1.759", "H -0.317 -2.565 1.206", "H 0.664 1.025 -1.795", "H 2.201 1.961 -0.374", "H 2.939 -0.119 1.230", "H -2.057 1.364 3.127", "H -1.045 2.518 3.262", "H 2.304 -1.524 1.474", "H 0.994 0.040 1.502", "H -0.332 0.980 1.990", "H 0.481 1.279 0.567"], "saddle 1": ["Si 3.072 3.289 -0.203", "O 1.930 2.493 -1.046", "Si 0.642 1.344 -0.585", "Si -0.972 2.664 -1.668", "Si 1.718 -0.392 -1.752", "H 0.862 1.478 0.891", "O -0.738 0.133 0.125", "O -1.462 -0.541 -0.941", "Cl -3.631 -3.610 1.430", "O -1.342 -3.010 -0.335", "O -1.641 -2.278 3.245", "O 0.104 -1.772 1.636", "H 3.897 4.100 -1.137", "H 3.976 2.355 0.527", "H 2.476 4.206 0.810", "H -0.667 2.787 -3.123", "H -2.384 2.193 -1.559", "H -0.940 4.051 -1.119", "H 1.122 -1.752 -1.633", "H 3.132 -0.502 -1.285", "H 1.790 -0.077 -3.208", "H -2.360 -0.168 -0.870", "H -0.799 -2.008 2.535", "H -0.588 -2.960 0.302", "H -2.166 -3.251 0.232", "H -2.018 -1.461 3.619", "H -2.369 -2.716 2.695", "H -1.459 -2.027 -0.647", "H 0.989 -1.602 1.998", "H -0.174 -0.965 1.066"], "intermediate 1": ["Si 3.085 3.288 -0.232", "O 1.935 2.498 -1.069", "Si 0.638 1.360 -0.591", "Si -0.962 2.689 -1.685", "Si 1.711 -0.385 -1.749", "H 0.869 1.511 0.881", "O -0.739 0.171 0.128", "O -1.470 -0.505 -0.935", "Cl -3.599 -3.689 1.422", "O -1.282 -2.974 -0.293", "O -1.690 -2.352 3.265", "O 0.081 -1.778 1.632", "H 3.934 4.063 -1.175", "H 3.965 2.352 0.525", "H 2.500 4.238 0.756", "H -0.668 2.786 -3.144", "H -2.380 2.243 -1.559", "H -0.904 4.085 -1.158", "H 1.112 -1.743 -1.629", "H 3.123 -0.498 -1.278", "H 1.790 -0.074 -3.206", "H -2.367 -0.132 -0.856", "H -0.887 -2.061 2.615", "H -0.576 -2.827 0.399", "H -2.115 -3.257 0.228", "H -2.089 -1.549 3.647", "H -2.401 -2.803 2.685", "H -1.450 -2.016 -0.640", "H 1.003 -1.694 1.922", "H -0.168 -0.947 1.098"], "saddle 2": ["Si 0.064 -0.227 -3.660", "O 0.133 -0.583 -2.051", "Si 1.072 -0.068 -0.648", "Si 3.239 -0.291 -1.545", "Si 0.288 2.128 -0.377", "H 1.657 -0.172 0.815", "O 0.217 -1.282 0.326", "O -1.008 -2.018 -0.366", "Cl -3.206 -1.543 3.375", "O -2.935 -0.727 0.440", "O -0.359 -0.943 2.880", "O 0.044 1.523 3.380", "H 0.825 -1.236 -4.439", "H 0.638 1.115 -3.918", "H -1.356 -0.250 -4.085", "H 4.164 0.653 -0.855", "H 3.757 -1.670 -1.308", "H 3.338 -0.038 -3.011", "H -0.058 2.811 -1.655", "H 1.282 2.975 0.338", "H -0.955 2.101 0.450", "H -0.821 -1.675 -1.296", "H -0.213 0.060 3.085", "H -3.100 -0.959 1.396", "H -2.700 0.216 0.435", "H -1.340 -1.164 3.059", "H -0.167 -1.087 1.901", "H -1.876 -1.445 0.000", "H -0.650 2.087 3.000", "H 0.027 1.708 4.334"], "the products' complex": ["Si -0.587 2.224 1.815", "O -0.674 1.385 0.385", "Si 0.120 1.237 -1.074", "Si -1.552 1.182 -2.730", "Si 1.703 2.963 -1.312", "H 2.247 0.006 1.900", "O 0.092 -2.231 2.142", "O 0.998 -0.174 -1.048", "Cl -0.799 -2.532 -1.798", "O 2.090 -0.813 1.405", "O -1.904 -1.226 0.866", "O 0.407 -4.223 0.548", "H -0.676 1.250 2.925", "H -1.715 3.180 1.886", "H 0.702 2.955 1.871", "H -1.040 0.582 -3.988", "H -1.974 2.581 -3.017", "H -2.740 0.423 -2.262", "H 2.845 2.768 -0.381", "H 2.215 2.959 -2.707", "H 1.076 4.283 -1.037", "H 0.505 -1.003 -1.294", "H 1.794 -0.531 0.506", "H -0.160 -4.990 0.729", "H 0.231 -3.085 1.590", "H 0.897 -1.628 1.920", "H -1.727 -1.662 -0.001", "H -1.675 -0.289 0.714", "H 0.029 -3.804 -0.264", "H -0.729 -1.786 1.709"], "saddle 3": ["Si -1.041 -0.961 -3.269", "O 0.238 -1.336 -2.296", "Si 1.354 -0.957 -1.161", "Si 2.964 -2.674 -1.105", "Si 2.213 1.230 -1.370", "H 0.685 -1.077 0.250", "O -1.500 -0.784 2.541", "O -0.361 -0.907 1.273", "Cl -1.266 1.385 -0.583", "O -0.030 2.987 1.821", "O -3.522 0.090 1.190", "O -0.537 1.202 3.770", "H -0.920 0.419 -3.789", "H -2.311 -1.136 -2.531", "H -0.999 -1.916 -4.403", "H 3.697 -2.712 -2.398", "H 2.310 -3.988 -0.875", "H 3.927 -2.401 -0.006", "H 2.110 1.964 -0.085", "H 3.654 1.124 -1.732", "H 1.509 1.964 -2.448", "H -1.134 0.045 3.062", "H -0.692 -0.121 0.736", "H -0.408 2.546 1.024", "H 0.923 3.034 1.641", "H -2.356 -0.492 2.056", "H -3.996 -0.608 0.711", "H -3.007 0.571 0.500", "H -1.166 1.605 4.388", "H -0.340 1.903 3.087"]}, "run_times": ["search by a learned potential (OrbMol-v2) plus a model of solvation, 2 runs (30 atoms): 270 to 765 s each on 32 vCPUs (AMD EPYC).", "convergence of saddles, with the descents to their ends, by B3LYP-D4 in C-PCM water, in PySCF, 9 runs (30 atoms): 114 to 1,280 s each on 16 vCPUs (AMD EPYC, Intel Xeon).", "relaxation of the lowest candidates by B3LYP-D4 in C-PCM water, in PySCF, 5 runs (30 atoms): 254 to 1,396 s each on 16 vCPUs (AMD EPYC).", "vibrations by B3LYP-D4 in C-PCM water, in PySCF, 6 runs (30 atoms): 577 to 847 s each on 32 vCPUs (AMD EPYC, Intel Xeon).", "def2-TZVPD single points in PySCF, in four functionals in SMD water, and in ωB97M-V also in C-PCM and a vacuum, 7 runs (30 atoms): 578 to 1,012 s each on 8 vCPUs (AMD EPYC, Intel Xeon).", "search by a learned potential (OrbMol-v2) plus a model of solvation, 5 runs (15 to 16 atoms): 137 to 351 s each on 16 vCPUs (AMD EPYC, Intel Xeon).", "relaxation of the lowest candidates by B3LYP-D4 in C-PCM water, in PySCF, 6 runs (3 to 16 atoms): 17 to 277 s each on 4 vCPUs (AMD EPYC, Intel Xeon).", "vibrations by B3LYP-D4 in C-PCM water, in PySCF, 2 runs (15 to 16 atoms): 168 to 179 s each on 16 vCPUs (Intel Xeon).", "vibrations by B3LYP-D4 in C-PCM water, in PySCF, 4 runs (3 to 15 atoms): 7 to 371 s each on 4 vCPUs (AMD EPYC, Intel Xeon).", "def2-TZVPD single points in PySCF, in four functionals in SMD water, and in ωB97M-V also in C-PCM and a vacuum, 6 runs (3 to 16 atoms): 18 to 194 s each on 4 vCPUs (AMD EPYC, Intel Xeon).", "search by a learned potential (OrbMol-v2) plus a model of solvation, 2 runs (3 to 4 atoms): 10 to 60 s each on 4 vCPUs (AMD EPYC)."]}